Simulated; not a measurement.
{"formula": "AgSbO3", "space_group": "Fd-3m", "property": "Seebeck coefficient against doping and temperature", "of": {"carriers": "holes"}, "method": {"name": "Boltzmann equation at a constant relaxation time, on HSE06's bands with spin–orbit coupling, as our own script fitted them to its levels and r²SCAN's", "program": "The DFT code and BoltzTraP2 26.3.1", "known_error": "In our tests on 16 doped crystals with gaps under 1 eV in r²SCAN, it missed 66 measured coefficients by 20 μV/K in the median, and nine in ten by under 70."}, "notes": ["BoltzTraP2 interpolated the bands from 32 k-points that symmetry leaves distinct, and misses further points near the edges by about 3 meV.", "Each mass is that of one parabolic band with as many holes and the same conductivity or Seebeck coefficient.", "While one sign of carrier conducts, the coefficient depends on how the relaxation time changes with energy, and not on its length. The second set of values has scattering in proportion to the density of states, which in doped crystals missed measurements by more, nearly always falling short, and sometimes had the wrong sign.", "Doping only moves the Fermi level in the static crystal's bands, which is crude at 10²¹ per cm³. Phonon drag and polarons are left out, and whether the crystal can be so doped or so heated isn't calculated.", "The remaining notes are on the crystal's structure and ground state.", "r²SCAN puts Cu's and Ag's filled d levels too high, so such a compound's gap is typically 0.8 to 1.5 eV too narrow, and can close.", "With spin–orbit coupling a gap in r²SCAN is usually too narrow, so it needn't be nearer the real one than the gap without."], "caution": "Some of these results are doubtful; see the notes after them.", "structure": {"origin_choice": 2, "cell": {"a": 10.285}, "sites": [["Ag", "16c", 0, 0, 0], ["Sb", "16d", 0.5, 0.5, 0.5], ["O", "48f", 0.4257, 0.125, 0.125]], "relaxed_in": "r²SCAN", "starting_structure": "a measured one from the Crystallography Open Database"}, "values": {"net_doping_per_cm3": [1e+18, 1e+19, 1e+20, 1e+21], "seebeck_coefficient_microvolt_per_K": {"300 K": [775, 577, 384, 219], "600 K": [876, 678, 480, 284], "900 K": [915, 717, 518, 321]}, "seebeck_coefficient_with_scattering_by_density_of_states_microvolt_per_K": {"300 K": [625, 427, 235, 87], "600 K": [789, 591, 395, 215], "900 K": [880, 684, 486, 297]}, "conductivity_over_relaxation_time_1e18_per_ohm_m_s": {"300 K": [0.0045, 0.045, 0.44, 3.9], "600 K": [0.0033, 0.033, 0.33, 3.2], "900 K": [0.0028, 0.028, 0.28, 2.7]}, "fermi_level_below_the_valence_band_top_eV": {"300 K": [-0.15, -0.09, -0.03, 0.04], "600 K": [-0.39, -0.27, -0.15, -0.03], "900 K": [-0.64, -0.46, -0.29, -0.1]}, "conductivity_mass_in_electron_masses": {"300 K": [6.3, 6.3, 6.4, 7.2], "600 K": [8.6, 8.6, 8.6, 8.9], "900 K": [10, 10, 10, 10]}, "seebeck_mass_in_electron_masses": {"300 K": [8.8, 8.9, 9.2, 11], "600 K": [9.7, 9.7, 9.7, 9.7], "900 K": [8.7, 8.7, 8.7, 8.6]}, "highest_power_factor_over_relaxation_time_1e10_W_per_m_K2_s": {"300 K": 19, "600 K": 26, "900 K": 28}, "doping_at_that_power_factor_per_cm3": {"300 K": 1e+21, "600 K": 1e+21, "900 K": 1e+21}, "seebeck_coefficient_at_that_power_factor_microvolt_per_K": {"300 K": 219, "600 K": 284, "900 K": 321}, "gap_of_these_bands_eV": 2.0}, "ground_state": {"method": "r²SCAN", "program": "dft", "energy_above_hull_meV_per_atom": 0, "magnetic_order": "none"}, "notes_on_the_results": {"notes": ["The holes are so heavy that they may hop rather than move in bands, which the calculation assumes.", "The bands are r²SCAN's, corrected by a fit to HSE06's own levels at 29 k-points. Near the edges the fit misses a point that is left out of it by about 3 meV, on average.", "The bands have a gap of 2.00 eV, against a gap of 0.82 eV in r²SCAN with spin–orbit coupling.", "Within 0.3 eV of their top, the valence bands have maxima at Γ (one valley), at Γ (one valley, shared by 2 bands, 0.05 eV lower), at Γ (one valley, 0.10 eV lower), at Γ (one valley, shared by 2 bands, 0.25 eV lower) and further off at other points. Valleys with a barrier of under 15 meV between them count as one.", "The highest power factor is sought among the dopings of 10¹⁷ to 10²¹ per cm³ that give the coefficient the carriers' own sign, and leave the Fermi level within 0.5 eV of the gap. At 300, 600 and 900 K it is still rising at one of those limits."]}, "run_times": {"this_property": ["r²SCAN+SOC single point with band energies, 5 runs (20 atoms, 4×4×4 k-mesh): from 8 s (bands at 3 k-points) to 30 s (bands at 31 k-points) on 16 vCPUs (AMD EPYC), summing to 82 s.", "Gaussian-process model of a hybrid's correction to the bands, 3 runs: 1 to 3 s each on 4 vCPUs (Intel Xeon), summing to 7 s.", "HSE06+SOC single point with band energies, 3 runs (20 atoms, 16 k-points, light settings): from 1.7 min (bands at 8 k-points) to 1.8 min (bands at 9 k-points) on 32 vCPUs (AMD EPYC), summing to 5.2 min.", "BoltzTraP2, band interpolation and Boltzmann transport (20 atoms, 13 bands, 32 irreducible k-points): 7 s on 4 vCPUs (Intel Xeon).", "BoltzTraP2, band interpolation and search for valleys (20 atoms, 13 bands, 32 irreducible k-points): 4 s on 4 vCPUs (Intel Xeon).", "Together these used 3.2 vCPU-hours."]}}